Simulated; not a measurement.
{"title": "Selective deposition: the packing of a layer of C₆H₆ [benzene] on bare W(110)", "series": [{"series": "Selective deposition: a layer of C₆H₆ [benzene] on each surface", "what_changes": "the surface"}, {"series": "Selective deposition: a layer of each inhibitor on bare W(110)", "what_changes": "the inhibitor"}], "layer": "a layer of C₆H₅ from C₆H₆, held by C–W bonds", "equation": "C₆H₆ → C₆H₅* + ½ H₂", "notation": "A star marks what is bound to the surface.", "method": {"slab": "The slab was cut from the bulk crystal, with 4 atomic layers. The lowest 2 are held at the bulk's places. Its pattern was then repeated in a wider cell. For this record DFT relaxed all but the 42 held atoms of the slab's 84 (W₈₄), in a periodic cell of 12.94 by 12.94 Å at 118° (1.48 nm²) that is 25 Å high.", "dft": "Plane-wave PAW DFT, with a cutoff of 510 eV (around which the plane waves fade out), a 2×2 mesh of k-points shifted from Γ by 0.5 and 0.5 of a step, Gaussian smearing of 0.2 eV and a dipole correction. Each gas is one molecule in a box, at the same cutoff. Structures were converged on r²SCAN+rVV10's own forces, nearly always to 0.04 eV/Å, and to 0.1 unless a doubt says otherwise, by our optimiser, in which a learned potential only chooses the next point. Each energy is then a single point with a search for lower electronic states, magnetic ones included. The values in optB88-vdW, rev-vdW-DF2 and RPBE are such single points on r²SCAN+rVV10's structures, and not those methods' own minima or saddles. RPBE has no dispersion term, so can put a state that dispersion binds, as it does a large adsorbed molecule, far too high.", "form": "Its form is the product of a first reaction on the clean face: scission of one of its C–H bonds. Our rule on r²SCAN+rVV10's rates picked it as the likeliest to last, of the forms that were calculated. The hydrogen that it leaves on the face is taken to go as H₂, with no barrier calculated. The fragment may well go on to lose more, which this layer leaves out.", "search": "Molecules were added one at a time, from 501 starts in all, which the potential PET-MAD (PET-MAD-S 1.6, learned from r²SCAN without spin), with D3(BJ) added, relaxed and ranked. The molecules could change their sites, and evenly spaced starts were tried too. The best were also annealed from 450 K with a second learned potential. At each listed coverage DFT took a few steps from the best few of each search, and relaxed the lowest. A lower packing may exist."}, "known_errors": ["This method's transition states missed our check against measurements: r²SCAN+rVV10 put 18 of 19, mostly of small molecules on silicon and metals, lower against the gas than experiments do, and was off by 0.38 eV on average (76% of their mean size, or 3.7 decades in a rate at 250 °C), and rev-vdW-DF2 by 0.30 eV (59%). A second check judged r²SCAN+rVV10's mean errors by pass marks that we fixed beforehand. Its measurements are mostly of small molecules, and its desorptions mostly of weakly bound ones, near 200 K. The 55 free-energy barriers to desorption from metals were 22% off, mostly too high, which passes, but is no better than guessing one value for all (rev-vdW-DF2 was 30% off, mostly too low, and misses). Without Au and Ag r²SCAN+rVV10's error is 32%, which would miss. The 31 on bare oxides and graphite were 18% off, which passes (rev-vdW-DF2 was 29% off, and misses). The 20 prefactors of desorption were 1.5 decades off, mostly too high, which only just passes, but is no better than guessing one value for all. The 16 free-energy barriers to a first reaction on metals were 26% off, mostly too low, which misses (rev-vdW-DF2 was 26% off, mostly too low, and misses). The 14 free-energy barriers to a layer's decomposition on metals were 51% off, mostly too high, which misses, and is no better than guessing one value for all (rev-vdW-DF2 was 50% off, and misses). The worst was four times too high, in a perfect layer that left its fragments no free site, and 3 more layers gave no value. The 10 chances that a precursor reacts at a collision were 4.2 decades off, too high in 8, which misses, and is no better than guessing one value for all (rev-vdW-DF2 was 4.0 decades off, too high in 8, and misses). About half of those references are our estimates from the dose that saturates a face, whereas the calculation is for its best site. The 12 chances that H₂ or CH₄ reacts at a collision with a metal were 1.6 decades off, too high in 12, which passes (rev-vdW-DF2 was 1.0 decades off, too high in 10, and passes). The 43 full layers' densities were 27% off, which misses. On metals the outcome was right for 42 of 43 molecules that react on heating, and 18 of 27 that leave whole, which misses. Another 5 of its slowest cases hadn't ended. No rate was checked for a precursor of Mo, Ru or Hf, on a native oxide, or for any precursor on a layer.", "Of 30 random early layers that were searched again, twice as hard and from another seed, 28 (nine on conductors) were compared in r²SCAN+rVV10, as the other two had since been given another form. The full layer's count changed in 10 (36%), by one molecule in seven and by two in three, so its density is rough. At the same coverage the mean energy of adding moved by 0.05 eV on average (4% of its mean size), either way. The first molecule's moved by over 0.1 eV in five, and by 0.69 eV (32%) at most.", "Every molecule takes one form, that of the first on the clean face, and counts only if it lies about as close to the face as that. Later reactions, such as further bonds to the face or cross-links, are left out, as are the barriers to adding each molecule. The cell holds a whole number of molecules, so the density comes in steps of 0.67 per nm². A real layer has disorder and gaps that so small a cell can't show.", "Energies are electronic ones, extrapolated to no smearing, with no zero-point, thermal or entropy terms and no spin–orbit coupling. They hold for this slab and coverage, and the slab's size wasn't varied for this case.", "These are calculated steps on ideal slabs, and no forecast of whether or where a film grows, even where the methods agree. A rule that we built on such steps called 22 of 50 published cases of selective deposition rightly (44%), where always saying “no selectivity” gets 25."], "coverages": {"about": "An energy of adding is the equation's, for each molecule that was added since the row before, and is negative where that is favourable. Heights are those of each molecule's top atom above the clean face's four highest heavy atoms. The hidden share and the widest opening (a circle's diameter) are of the molecules' van der Waals spheres, seen from straight above. The spacing is the mean distance to the nearest molecule's foot. Charges are Bader's, for each molecule's largest fragment. All but the energies are r²SCAN+rVV10's.", "in_order": [{"molecules": 0, "per_nm2": 0.0, "dipole_e_Å": 0.07, "work_function_eV": 4.96}, {"molecules": 1, "per_nm2": 0.7, "energy_of_adding_eV": {"r²SCAN+rVV10": -2.03, "rev-vdW-DF2": -1.78, "optB88-vdW": -1.59, "RPBE": -0.3}, "bonds_to_the_face": {"C–W": {"for_each_molecule": 8.0, "mean_Å": 2.36}}, "heights_Å": [2.9], "spacing_Å": 12.9, "hidden_share": 0.23, "widest_opening_Å": 8.6, "charge_e": -1.25, "dipole_e_Å": 0.49, "work_function_eV": 4.45}, {"molecules": 2, "per_nm2": 1.3, "bonds_to_the_face": {"C–W": {"for_each_molecule": 8.0, "mean_Å": 2.36}}, "heights_Å": [2.9, 2.9], "spacing_Å": 6.3, "hidden_share": 0.45, "widest_opening_Å": 7.6, "charge_e": -1.33, "dipole_e_Å": 0.78, "work_function_eV": 4.1}, {"molecules": 3, "per_nm2": 2.0, "bonds_to_the_face": {"C–W": {"for_each_molecule": 8.0, "mean_Å": 2.36}}, "heights_Å": [2.9, 2.9, 2.9], "spacing_Å": 6.4, "hidden_share": 0.68, "widest_opening_Å": 3.5, "charge_e": -1.36, "dipole_e_Å": 1.01, "work_function_eV": 3.82}, {"molecules": 4, "per_nm2": 2.7, "is": "the full layer", "bonds_to_the_face": {"C–W": {"for_each_molecule": 9.5, "mean_Å": 2.38}}, "heights_Å": [2.9, 2.9, 2.9, 3.0], "spacing_Å": 5.9, "hidden_share": 0.86, "widest_opening_Å": 1.7, "charge_e": -1.5, "dipole_e_Å": 1.27, "work_function_eV": 3.51}, {"molecules": 5, "per_nm2": 3.4, "is": "one more than the full layer", "bonds_to_the_face": {"C–W": {"for_each_molecule": 7.2, "mean_Å": 2.35}}, "heights_Å": [2.8, 2.9, 2.9, 5.0, 5.8], "spacing_Å": 4.4, "hidden_share": 0.91, "widest_opening_Å": 1.2, "charge_e": -1.29, "dipole_e_Å": 1.38, "work_function_eV": 3.36}]}, "full_layer": {"criterion": "By our own criterion the layer is full once further molecules would each gain over 2.0 eV less than the first, on average. That is, roughly and within bounds of our own, how much more weakly a molecule could bind and still be taken up and stay at 200 °C.", "molecules": 4, "per_nm2": 2.7, "count_by_each_method_among_the_listed_coverages": {"r²SCAN+rVV10": 4, "rev-vdW-DF2": 4, "optB88-vdW": 5, "RPBE": 4}}, "values": [{"quantity": "the energy of adding the first molecule", "eV": {"r²SCAN+rVV10": -2.03, "rev-vdW-DF2": -1.78, "optB88-vdW": -1.59, "RPBE": -0.3}, "agreement": "The slab's 3 methods with dispersion agree on the sign, and span 0.44 eV, or 22% of r²SCAN+rVV10's value. RPBE, without dispersion, has the same sign as r²SCAN+rVV10."}, {"quantity": "the mean energy of adding a molecule, up to the full layer", "eV": {"r²SCAN+rVV10": -1.83, "rev-vdW-DF2": -1.54, "optB88-vdW": -1.3, "RPBE": 0.14}, "agreement": "The slab's 3 methods with dispersion agree on the sign, and span 0.53 eV, or 29% of r²SCAN+rVV10's value. RPBE, without dispersion, has the opposite sign to r²SCAN+rVV10."}], "notes": ["On a 3×3 mesh of k-points, r²SCAN+rVV10 moves the first molecule's energy by -0.05 eV (2%).", "On a 3×3 mesh of k-points, r²SCAN+rVV10 moves the full layer's mean energy by +0.00 eV (0%)."], "structure": {"about": "The full layer as r²SCAN+rVV10 relaxed it, in Å, without the hydrogens on carbon. The vacuum lies along +z.", "cell_in_the_plane": [[12.94, 0.0], [-5.99, 11.47]], "molecules": ["C 9.83 4.69 14.97; C 11.18 4.35 14.63; C 11.46 2.95 14.29; C 10.62 1.92 14.90; C 9.24 2.21 14.96; C 8.86 3.62 14.70", "C 4.79 8.72 14.78; C 5.08 10.16 14.81; C 6.46 10.43 14.29; C 7.57 9.64 14.82; C 7.29 8.29 15.09; C 5.96 7.82 14.79", "C 3.74 5.47 14.98; C 4.71 4.46 14.92; C 4.28 3.20 14.30; C 2.92 2.72 14.59; C 1.94 3.68 14.97; C 2.33 5.07 14.76", "C -1.13 9.78 14.92; C -0.41 11.02 14.82; C 0.99 10.94 14.35; C 1.73 9.76 14.83; C 1.01 8.55 15.01; C -0.44 8.51 15.00"], "atoms_of_the_face_that_they_are_bonded_to": "W 2.22 3.82 12.76; W 2.10 6.56 12.66; W -0.63 8.16 12.79; W -0.79 10.93 12.68; W 5.07 2.17 12.65; W 4.83 4.92 12.73; W 4.62 7.61 12.70; W 1.91 9.28 12.70; W 7.74 0.60 12.72; W 7.50 3.26 12.62; W 4.49 10.33 12.77; W 10.20 1.59 12.74; W 9.96 4.42 12.76; W 7.21 8.69 12.78; W 0.03 0.10 12.63; W -0.20 2.73 12.64; W -0.45 5.51 12.60; W 2.47 1.10 12.60"}, "run_times": ["search for a layer's packing with the learned potential PET-MAD and D3(BJ), 9 runs (95 to 183 atoms): 278 to 811 s each on 32 vCPUs (AMD EPYC).", "r²SCAN+rVV10 relaxation, with the learned potential PET-MAD choosing the steps, 4 runs (84 to 150 atoms): 91 to 455 s each on 16 vCPUs (AMD EPYC, Intel Xeon).", "r²SCAN+rVV10 single point, with a search for lower electronic states, 13 runs (84 to 172 atoms): 616 to 2,339 s each on 16 vCPUs (AMD EPYC, Intel Xeon).", "anneals by molecular dynamics, and relaxations with a learned potential, and not DFT, 8 runs (95 to 172 atoms): 56 to 224 s each on one shared H100.", "r²SCAN+rVV10 start of a relaxation, with the learned potential PET-MAD choosing the steps, 37 runs (95 to 172 atoms): 110 to 1,224 s each on 16 vCPUs (AMD EPYC, Intel Xeon).", "r²SCAN+rVV10 relaxation of a molecule in the DFT code, with the learned potential PET-MAD choosing the steps, 2 runs (2 to 12 atoms): 13 to 21 s each on 8 vCPUs (AMD EPYC).", "r²SCAN+rVV10 single point of a molecule in the DFT code, with a search for lower electronic states, 2 runs (2 to 12 atoms): 14 to 31 s each on 8 vCPUs (AMD EPYC).", "search for a layer's weakest molecule with the learned potential PET-MAD and D3(BJ) (128 atoms): 24 s on 16 vCPUs (Intel Xeon).", "rev-vdW-DF2 single point, with a search for lower electronic states, 7 runs (84 to 139 atoms): 363 to 1,123 s each on 16 vCPUs (AMD EPYC, Intel Xeon).", "optB88-vdW single point, with a search for lower electronic states, 7 runs (84 to 139 atoms): 332 to 1,819 s each on 16 vCPUs (AMD EPYC, Intel Xeon).", "RPBE single point, with a search for lower electronic states, 7 runs (84 to 139 atoms): 332 to 706 s each on 16 vCPUs (AMD EPYC, Intel Xeon).", "rev-vdW-DF2 single point of a molecule in the DFT code, with a search for lower electronic states, 2 runs (2 to 12 atoms): 14 to 31 s each on 8 vCPUs (AMD EPYC).", "optB88-vdW single point of a molecule in the DFT code, with a search for lower electronic states, 2 runs (2 to 12 atoms): 14 to 31 s each on 8 vCPUs (AMD EPYC).", "RPBE single point of a molecule in the DFT code, with a search for lower electronic states, 2 runs (2 to 12 atoms): 7 to 17 s each on 8 vCPUs (AMD EPYC).", "r²SCAN+rVV10 single point, with a search for lower electronic states (128 atoms): 2,402 s on 32 vCPUs (Intel Xeon)."]}